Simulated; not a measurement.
{"step": "I2* → 2 I*", "face": "IrSi(011)", "about": "Part of a network of reactions for the thermal atomic layer deposition of IrSi on itself. The slab was cut from the crystal at rev-vdW-DF2's lattice (a = 5.556, b = 3.295, c = 6.265 Å), and is 7.4 Å thick, with its lowest 50% of atoms held and Si outermost. In rev-vdW-DF2 it had the lowest surface energy, by only 1 to 3%, of 38 endings of 9 low-index faces that aren't polar, each in its smallest cell, at chemical potentials midway between those of the film's equilibria with its two neighbouring solids. In rev-vdW-DF2's tests of this slab with Cl, CO and an adatom, a finer k-mesh than the energies' moved an energy of adsorption by up to 0.03 eV (1.6%), and more held layers by 0.07 eV (4.1%), where the percentages are of those energies' mean size.", "method": "Plane-wave PAW DFT in our DFT code. rev-vdW-DF2 made the structures and vibrations, from starts that learned potentials proposed, and r²SCAN+rVV10, optB88-vdW and RPBE are single points on those structures. optB88-vdW is close kin to rev-vdW-DF2, so their agreement shows little, and RPBE has no dispersion, so it binds large fragments too weakly. A star marks what is adsorbed. Each fragment is alone in its cell on a clean face, where a film that grows is crowded and rough. Energies are electronic, with no zero-point energy unless they say so. The slab is Ir48Si48, with its lowest 48 atoms held, in a cell of 1.57 nm² by 25 Å, with a dipole correction. Its k-mesh is 2×2 shifted for structures and 2×2 shifted for energies, which are extrapolated from a Gaussian smearing of 0.2 eV. Each energy had a search for lower electronic states. rev-vdW-DF2's also tested for a magnet, and the other methods have spin only where it found one. Wavenumbers are with the slab held still, so by the reduced mass the stretch of a bond to one of its atoms is too low, by up to about half where that atom is much the lighter. Reactants and products are each at their lowest found, and apart, from runs that aren't among those timed here. Free molecules and solids were relaxed in rev-vdW-DF2 too, in cells and meshes of their own, and each method has one cutoff for them and the slab. Atoms count as bonded within 1.22 times the sum of their covalent radii plus 0.1 Å, and hollows of different stacking aren't told apart.", "search": "The learned potential PET-MAD began 18 scans and 40 guesses with the bonds half made, and refined the lowest, which it also tried at 24 other places. Another learned potential climbed from 32 copies of the lowest tops. DFT tried 2 of the lowest paths, and a lower one may exist. Moves between sites and conformers are taken to be faster than the step. One calculator jumped between all these structures, which is the likely cause of any warning on its trajectory's energy.", "known_errors": ["Against 15 barriers of small molecules on Ru, Rh, Ir and NiAl, derived from measurements (three are those of functionals that match molecular beams, one of them RPBE), the mean absolute error was 0.41 eV (46% of the mean size) in rev-vdW-DF2, 0.50 (55%) in r²SCAN+rVV10, 0.35 (39%) in optB88-vdW and 0.16 (18%) in RPBE. On average rev-vdW-DF2 put the 7 from the gas 0.56 eV (77%) too low, the 5 splittings on the surface 0.29 eV (31%) too low and the 3 recombinations 0.28 eV (22%) too high. In rev-vdW-DF2, 29 differences between them of over 0.2 eV (0.87 on average) were 58% off, and 86% had the right sign. So rev-vdW-DF2 missed our pass mark (0.2 eV and 25%, with differences under 50% off and 85% right in sign). RPBE met it. Trends between faces are barely tested. No measured case had a halogen, a precursor or a large ligand, or was on Mo or a silicide.", "A random 162 steps were searched again on PET-MAD alone, about three times as hard and from another seed. In rev-vdW-DF2 its top was over 0.1 eV lower (about 14% of a typical barrier) in 24, and that much higher in 11. Only 10 of the lower ones were converged saddles that lead to the products, and those were at most 0.5 eV lower.", "As a test of the program alone, VASP made r²SCAN+rVV10 single points on the same structures for 1099 steps of smaller fragments without spin. Its barriers differed from our DFT code's by a mean 0.004 eV (0.6% of their mean size), and by at most 0.03."], "outcome": "The top is a saddle that was converged on DFT's forces, with a negative curvature along its mode. DFT relaxations from its two sides gave the structures before and after it. Those could stop at 0.05 eV/Å, so either may be a shelf and no true minimum. The saddle's mode hardly changes the reacting I–I distance, so it's mainly another motion, such as a turn, a slide or an approach to the slab.", "top_above_the_reactants_eV": {"rev-vdW-DF2": 0.02, "r²SCAN+rVV10": 0.02, "optB88-vdW": 0.01, "RPBE": 0.11, "range": "0.10 eV, of values near zero (0.01 eV without RPBE)"}, "top_above_the_free_molecule_eV": {"rev-vdW-DF2": -1.11, "r²SCAN+rVV10": -1.3, "optB88-vdW": -1.09, "RPBE": -0.46, "range": "0.84 eV, 85% of their mean size (0.21 eV without RPBE)", "signs": "agree"}, "reaction_energy_eV": {"rev-vdW-DF2": -1.74, "r²SCAN+rVV10": -1.94, "optB88-vdW": -1.82, "RPBE": -1.72, "range": "0.22 eV, 12% of their mean size (0.20 eV without RPBE)", "signs": "agree"}, "rates": {"about": "By transition-state theory, at kT/h over the highest in free energy of the top and the two sides, with no tunnelling, diffusion or count of equivalent paths. Where two fragments meet, a constant is per site, and is to be multiplied by both coverages. The adsorbate's atoms vibrate harmonically on a rigid slab, with imaginary modes and those under 50 cm⁻¹ raised to that, which understates the entropy of what is loosely bound.", "°C": [200, 300, 400], "forward": {"rev-vdW-DF2_zero_point_change_to_the_top_eV": 0.0, "rev-vdW-DF2_prefactor_over_the_top_at_300_°C_per_s": "1.6e+12", "log10_rate_constant_per_s": {"rev-vdW-DF2": [12.0, 12.0, 12.1], "r²SCAN+rVV10": [12.0, 12.1, 12.1], "optB88-vdW": [12.2, 12.2, 12.2], "RPBE": [11.1, 11.3, 11.4], "range": [1.1, 0.9, 0.8], "range_without_RPBE": [0.2, 0.2, 0.1]}}, "backward": {"rev-vdW-DF2_zero_point_change_to_the_top_eV": -0.01, "rev-vdW-DF2_prefactor_over_the_top_at_300_°C_per_s": "2.0e+12", "log10_rate_constant_per_s": {"rev-vdW-DF2": [-6.4, -3.2, -0.9], "r²SCAN+rVV10": [-8.5, -4.9, -2.3], "optB88-vdW": [-7.1, -3.7, -1.3], "RPBE": [-7.1, -3.7, -1.3], "range": [2.1, 1.7, 1.4], "range_without_RPBE": [2.1, 1.7, 1.4]}}, "from_the_gas": {"about": "Of an ideal gas that is trapped at every collision, and then either leaves or takes this step, on 15 sites a nm².", "collisions_per_site_and_s_at_10_Pa": [5100.0, 4600.0, 4200.0], "log10_chance_per_collision": {"rev-vdW-DF2": [0.0, 0.0, 0.0], "r²SCAN+rVV10": [0.0, 0.0, 0.0], "optB88-vdW": [0.0, 0.0, 0.0], "RPBE": [0.0, -0.2, -0.4], "range": [0.0, 0.2, 0.4], "range_without_RPBE": [0.0, 0.0, 0.0]}}}, "in_rev-vdW-DF2": {"apart": {"I2*": "I to 1 Ir and 1 Si", "I*": "I to 1 Si"}, "along_the_path": {"before": {"eV_against_the_top_on_the_structures_mesh": -0.02, "parting_I1–I2_Å": 2.97, "bonded": "I to 1 Ir and 1 Si"}, "top": {"eV_against_the_top_on_the_structures_mesh": 0.0, "parting_I1–I2_Å": 3.05, "bonded": "I to 1 Ir and 1 Si"}, "after": {"eV_against_the_top_on_the_structures_mesh": -1.71, "parting_I1–I2_Å": 4.25, "bonded": "I to 1 Si (×2)"}}, "at_the_top": {"bonds_to_the_slab_Å": {"I2–Si(s)": [2.52], "I2–Ir(s)": [3.15]}, "own_bonds_Å": {"I1–I2": 3.05}, "bader_charge_e": -0.43, "bader_charges_e": {"I1": -0.29, "I2": -0.15}, "work_function_eV": {"clean": 4.95, "with_it": 5.48}, "d_band_centre_of_the_bonded_atoms_when_clean_eV": -2.14, "largest_move_of_a_slab_atom_Å": 0.13, "wavenumbers_cm-1": "17i 11 32 42 96 127", "structure_Å": "I1 0.00 0.00 3.82; I2 -0.66 -2.47 2.15; Ir(s) -1.44 -3.66 -0.66; Si(s) -1.24 -1.28 0.00"}}, "notes": ["No barrier was sought between the gas and its adsorbed state."], "run_times": ["a search for a fragment's poses with the learned potential PET-MAD (98 atoms): 147 s on 16 vCPUs (AMD EPYC).", "a search for a step's saddles with the learned potential PET-MAD (98 atoms): 829 s on 16 vCPUs (Intel Xeon).", "rev-vdW-DF2 search for a saddle and its ends in our DFT code, with the learned potential PET-MAD choosing the steps, 2 runs (98 atoms): 995 to 2,424 s each on 16 vCPUs (AMD EPYC, Intel Xeon).", "rev-vdW-DF2 relaxation of a slab in our DFT code (96 atoms): 55 s on 16 vCPUs (AMD EPYC).", "rev-vdW-DF2 single point on a slab in our DFT code, with a search for lower electronic states, 3 runs (96 to 98 atoms): 29 to 298 s each on 16 vCPUs (AMD EPYC).", "r²SCAN+rVV10 single point on a slab in our DFT code, with a search for lower electronic states, 2 runs (96 to 98 atoms): 116 to 172 s each on 16 vCPUs (AMD EPYC).", "optB88-vdW single point on a slab in our DFT code, with a search for lower electronic states, 2 runs (96 to 98 atoms): 31 to 91 s each on 16 vCPUs (AMD EPYC, Intel Xeon).", "RPBE single point on a slab in our DFT code, with a search for lower electronic states, 2 runs (96 to 98 atoms): 21 to 33 s each on 16 vCPUs (AMD EPYC).", "searches for saddles and their ends with a learned potential, and not DFT (98 atoms): 11 s on one shared H100.", "rev-vdW-DF2 force constants of an adsorbate by finite differences in our DFT code (98 atoms): 212 s on 16 vCPUs (AMD EPYC)."]}